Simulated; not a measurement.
{"formula": "Sr4Ir3C5", "space_group": "C2/m", "property": "Bader charges", "method": {"name": "r²SCAN, with Bader's analysis of the density", "program": "our DFT code", "known_error": "In our tests on over 100 crystals, our DFT code's and VASP's mean charges of an element differed by 0.01 e in the median, and by about 0.3 e at most, in perchlorates, where our DFT code's match a calculation with all the electrons."}, "notes": ["Sites are numbered by element in the order of the structure's list, and are given only where an element's atoms differ by 0.05 e or more.", "A Bader charge is not an oxidation state: in a salt it's usually smaller, and in an alloy it also counts how the atoms share the space.", "Our own script averages the atoms' charges, and gives any maximum of the density on a bond between two like atoms of a non-metal or metalloid to those atoms.", "Electrons between the atoms, as in an electride, count as an atom's unless the density has a maximum there.", "The values leave out spin–orbit coupling."], "structure": {"cell": {"a": 11.727, "b": 4.011, "c": 10.488, "beta": 111.53}, "sites": [["Sr", "4i", 0.0997, 0, 0.3991], ["Sr", "4i", 0.2537, 0, 0.8377], ["Ir", "2a", 0, 0, 0], ["Ir", "4i", 0.4573, 0, 0.1659], ["C", "2b", 0, 0.5, 0], ["C", "4i", 0.3303, 0, 0.3919], ["C", "4i", 0.3937, 0, 0.314]], "relaxed_in": "r²SCAN", "starting_structure": "a calculated one from the Alexandria database"}, "values": {"mean_charges_e": {"Sr": 1.45, "Ir": -0.45, "C": -0.89}, "charges_of_unlike_sites_e": {"Ir1": -0.28, "Ir2": -0.54, "C1": -1.0, "C2": -0.77, "C3": -0.96}, "mean_basin_volumes_Å3": {"Sr": 18.9, "Ir": 26.2, "C": 15.0}}, "ground_state": {"method": "r²SCAN", "program": "our DFT code", "energy_above_hull_meV_per_atom": 23, "magnetic_order": "none"}, "run_times": {"this_property": ["Our DFT code, r²SCAN single point with Bader charges (12 atoms, 384 k-points): 16 s on 16 vCPUs (AMD EPYC)."]}}